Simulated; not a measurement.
{"reaction": "[VF₅(OH)]⁻ + e⁻ ⇌ [VF₅(OH)]²⁻", "what": "Reduction of V(V) with 5 × fluoride, at a net charge of −1, to V(IV), with no proton", "ligand": {"name": "fluoride", "as_a_neutral_molecule": "HF", "SMILES_without_its_movable_protons,_and_with_its_donors_numbered": "[F-:1]"}, "about": "An equilibrium in water at 25 °C and infinite dilution, of the sort that decides what wet etches, cleans and polishes dissolve and keep in solution. A complex here has one central atom, and is given in its lowest form found, with whatever number of bound waters that has. Ions and ligands are crossed to fill series, so many of these species would really precipitate, polymerise or react further, or form too slowly to be seen, and none of that is considered.", "series": ["Reduction of M(V) with 5 × fluoride, at a net charge of −1, to M(IV), with no proton", "Reduction of V(V) with 5 × L, at a net charge of −1, to V(IV), with no proton", "Reduction of V(V) with n × fluoride, at a net charge of −1, to V(IV), with no proton", "Reduction of V(V) with 5 × fluoride, at a net charge of q, to V(IV), with no proton"], "method": {"solvent": "There are two models of the water, both inside a continuum. The fuller one gives each solute 12 explicit outer waters, beyond any that are bound to its centre. The other has no outer waters. The continuum has no hydrogen bonds, and hydrates small or highly charged ions too weakly, so without outer waters a reaction that neutralises charge is often too favourable by many powers of ten.", "structures": "The learned potential OrbMol-v2, with a cheap continuum and corrections from DFT, searched the number of bound waters, the donors, the protons' places, the shape and the conformation. The lowest forms were then relaxed in B3LYP-D4 by PySCF, in C-PCM water with SMD's radii, with def2-SVP on H to F, def2-TZVP on heavier atoms (less the main groups' f functions), and diffuse functions on N, chalcogens and halogens. They were ranked by their free energy in ωB97M-V, the main method, less 8 kJ/mol for each bound water, which is our estimate of its gain from outer waters. The lowest was given outer waters, as were any close second and any likely form with one or two more bound waters, which may last only among outer ones. The lowest of those was then taken, by that method and the potential's vibrations, or by DFT's own where those were in doubt. It's used in every method. The model with no outer waters uses the form from which that cluster was begun, which needn't be its own lowest. Except under its clusters, a species is described below as it is with no outer waters.", "outer_waters": "The learned potential searched about 250 arrangements of the outer waters on that form, and B3LYP-D4 relaxed the whole of the likeliest cluster in which the solute keeps its protons and ligands. Its vibrations are from one-sided differences of DFT's forces, less the potential's estimate of their anharmonic error. A solute X has the chemical potential of X(H₂O)₁₂, less that of (H₂O)₁₂ at a twelfth of the liquid's concentration. One minimum so stands for the liquid's many arrangements. Bound waters may come off as it relaxes, which leaves more than 12 outer ones, and those further ones are subtracted at water's own chemical potential. The solute's conformation isn't searched again among the waters, so it may keep an inner hydrogen bond that they would really open. A free ligand, or an ion with only water's ligands, usually has the mean of two or three independent searches. Any CCSD(T) value with outer waters is ωB97M-V's, plus what CCSD(T) changes in the reaction without them, in which each proton is for this counted as H₃O⁺ less H₂O. There is none if a species has another form among the waters.", "free_energies": "All methods share the terms for nuclear motion: a rigid rotor with B3LYP-D4's unscaled harmonic vibrations, from differences of its forces, with Grimme's free-rotor entropy for modes under about 100 cm⁻¹. Small imaginary wavenumbers, which waters' nearly free turns often give, count as real. The terms include the spin's multiplicity and the symmetry number, which for a complex and its clusters is that of its donors on the nearest ideal polyhedron, halved if it's chiral and its ligand isn't. A linear complex has the whole molecule's, if that is larger. Other forms, conformers and orbital degeneracy aren't counted. Solutes are at 1 mol/L, and water is the pure liquid.", "stand_ins": "So it searched again, with a closed-shell element standing in for the centre, for the forms and outer waters of [VF₅(OH)]⁻, and for the forms and outer waters of [VF₅(OH)]²⁻. DFT relaxed both results with the real element, and the second was taken if it was clearly lower or a new form.", "energies": "Final energies are single points by PySCF, in the def2-TZVPD basis with density fitting, in SMD's continuum of water at 25 °C, with SMD18's radii for Br and I and at least 2 Å for each metal. Elements past Kr have def2's scalar-relativistic core potentials, and there is no other relativity, no spin–orbit coupling and no counterpoise correction. The second continuum is C-PCM, with 1.2 times the van der Waals radii (1.32 Å for H, and at least 2.4 Å for metals) and no surface tensions. The values in a vacuum are on the same structures. There most ions with two or more negative charges don't bind their last electrons, which only the basis holds in. Open shells are unrestricted. Several fillings of the centre's open shell were tried where its levels lie close.", "water": "With outer waters, a water molecule's chemical potential is the step from (H₂O)₁₂ to (H₂O)₁₃, by the means of about 16 searches of each. Without them, it's that of one molecule in the continuum, at 55.34 mol/L.", "protons": "With outer waters, the proton's chemical potential is calculated, as the step from (H₂O)₁₂ to H⁺(H₂O)₁₂. Without them it isn't calculated: its hydration free energy is −1112.5 kJ/mol, which Tissandier and colleagues derived from measurements (as given by Kelly, Cramer and Truhlar, J. Phys. Chem. B 111, 408).", "electrons": "The electron is at the standard hydrogen electrode, with H₂ gas at 1 bar calculated in the same method.", "properties": "Charges, spins and Wiberg's bond orders are of ωB97M-V's orbitals in SMD, in intrinsic atomic orbitals that are built on the free atoms' Hartree–Fock orbitals. The frontier levels are that calculation's too, where the lowest empty one is often a diffuse state, and the dipole is about the centre of mass.", "tests": "Of 464 species that were searched again with twice the starts, 13 came out over 14 kJ/mol lower with outer waters, which is 2.5 powers of ten in a constant, and 13 as much higher. The largest fall was 25 kJ/mol. Of 925 searches of outer waters on ions that had several, 1 ended over 25 kJ/mol above their middle one, or the lower of two. Such a stray is left out, but wouldn't be noticed in a complex with a ligand, which nearly always has only one. In 189 reactions with no outer waters, ωB97M-V/def2-QZVPPD was 2.9 kJ/mol from the main method on average (4.2% of their free energies' mean size). In 189 reactions with no outer waters, ωB97M-V by Psi4 was 0.9 kJ/mol from the main method on average (1.3% of their free energies' mean size).", "runs": "The runs below include those on rival forms, whose warnings needn't apply to the forms that are used."}, "no_value_with_outer_waters": "No cluster of [VF₅(OH)]⁻ lasted in DFT: in 5 attempts, a hydroxide or hydronium ion split off.", "results": [{"model": "with no outer waters", "equation": "[VF₅(OH)]⁻ + e⁻ ⇌ [VF₅(OH)]²⁻", "known_error": "Against 76 potentials that were measured, or follow from measured constants, ωB97M-V's values with no outer waters were 0.47 V off on average (83% of their mean size), with a mean error of +0.43. The other methods' average misses were: PBE0-D3(BJ) 0.36, r²SCAN-D4 0.27, LC-ωPBE-D3(BJ) 0.44, CCSD(T) 0.29 (on 12). Between like-charged cases that differ only in the ion or the ligand, the 104 changes were off by 29% of their measured mean size, and 99% of the 83 of 0.2 V or more had the right sign. Within one oxidation state, the 46 changes were off by 18% of their measured mean size, and 100% of the 35 of 0.2 V or more had the right sign. The check of ωB97M-V, whose marks were 0.3 V, 50% and 85%, was missed. For the 4 with this case's charges, the mean error was +0.18. Too few have this ion or this ligand to give an error for those.", "standard potential against the hydrogen electrode, in V": {"ωB97M-V": 1.77, "PBE0-D3(BJ)": 1.33, "r²SCAN-D4": 0.59, "LC-ωPBE-D3(BJ)": 1.6}, "agreement": "The 4 methods agree in sign, and span 1.18, or 67% of ωB97M-V's value. They share the structures and the model of the water, whose errors aren't in that spread.", "in_another_continuum": {"ωB97M-V in C-PCM": 1.67}}], "free_energy's_parts_kJ_per_mol, with H₂ as the reductant": {"ωB97M-V energy in a vacuum": 1607.3, "ωB97M-V SMD solvation": -644.4, "the protons' cited hydration": -1112.5, "B3LYP-D4 nuclear motion, with spin and symmetry": -20.7, "total with no outer waters": -170.4}, "species": [{"species": "[VF₅(OH)]⁻", "spin": "singlet", "coordination_number": 6, "shape": "octahedral", "opposite_each_other": ["F and F", "F and F", "F and OH"], "bonds_to_the_centre": [{"donor": "F", "B3LYP-D4_lengths_Å": [1.786, 1.809, 1.809, 1.812, 1.83], "ωB97M-V_bond_orders": [0.76, 0.7, 0.7, 0.7, 0.66]}, {"donor": "OH", "B3LYP-D4_lengths_Å": [1.768], "ωB97M-V_bond_orders": [1.11]}], "ωB97M-V_charges_e": {"V": 1.74, "F, on average": -0.51, "OH": -0.21}, "most_positive_proton": {"on": "O", "ωB97M-V_charge_e": 0.436, "B3LYP-D4_bond_length_Å": 0.975}, "ωB97M-V_levels_eV": {"highest filled": -12.026, "lowest empty": -2.066}, "ωB97M-V_dipole_D": 4.36, "ωB97M-V_SMD_solvation_energy_kJ_per_mol": -232.9, "B3LYP-D4_zero_point_energy_kJ_per_mol": 61.6, "symmetry_number": 4, "searched": {"relaxations by the learned potential": 704, "constitutions ranked by DFT": 13, "forms that DFT began to relax": 14}, "B3LYP-D4_harmonic_wavenumbers_cm⁻¹": "126 137 157 217 281 290 309 326 337 365 466 482 551 572 586 643 719 3732", "B3LYP-D4_atoms_Å": "V 0.000 0.000 0.000; F -1.008 0.545 -1.370; F 1.471 0.311 -1.005; F 0.110 -1.723 -0.606; F -1.506 -0.525 0.853; F 1.022 -0.551 1.391; O 0.007 1.608 0.735; H 0.465 1.831 1.566"}, {"species": "[VF₅(OH)]²⁻", "spin": "doublet", "spins_tried": ["doublet"], "ωB97M-V_⟨S²⟩": 0.755, "coordination_number": 6, "shape": "octahedral", "opposite_each_other": ["F and F", "F and F", "F and OH"], "bonds_to_the_centre": [{"donor": "F", "B3LYP-D4_lengths_Å": [1.838, 1.838, 1.882, 1.887, 1.93], "ωB97M-V_bond_orders": [0.64, 0.64, 0.54, 0.53, 0.46]}, {"donor": "OH", "B3LYP-D4_lengths_Å": [1.874], "ωB97M-V_bond_orders": [0.77]}], "ωB97M-V_charges_e": {"V": 1.69, "F, on average": -0.64, "OH": -0.51}, "ωB97M-V_spin_on_the_centre": 0.97, "most_positive_proton": {"on": "O", "ωB97M-V_charge_e": 0.379, "B3LYP-D4_bond_length_Å": 0.971}, "ωB97M-V_levels_eV": {"highest filled": -9.593, "lowest empty": -0.222}, "ωB97M-V_dipole_D": 2.93, "ωB97M-V_SMD_solvation_energy_kJ_per_mol": -877.4, "B3LYP-D4_zero_point_energy_kJ_per_mol": 59.4, "symmetry_number": 4, "searched": {"relaxations by the learned potential": 352, "constitutions ranked by DFT": 6, "forms that DFT began to relax": 18}, "B3LYP-D4_harmonic_wavenumbers_cm⁻¹": "151 163 182 239 251 259 273 286 304 332 405 433 492 510 515 589 770 3772", "B3LYP-D4_atoms_Å": "V 0.000 0.000 0.000; F -0.917 0.450 1.581; F 0.177 -1.732 0.589; F 1.690 0.350 0.864; F 0.878 -0.460 -1.606; F 0.013 1.767 -0.507; O -1.652 -0.336 -0.819; H -1.531 -0.619 -1.740", "its_clusters_with_outer_waters": [{"hydrogen_bonds_given_to_the_outer_waters": 1, "hydrogen_bonds_taken_from_them": 7, "ωB97M-V_charge_on_them_e": -0.35, "B3LYP-D4_bonds_to_the_centre_Å": {"F": [1.807, 1.849, 1.875, 1.916, 1.993], "OH": [1.825]}, "ωB97M-V_chemical_potential_less_that_with_no_outer_waters_kJ_per_mol": -25.9}], "the_first_cluster's_B3LYP-D4_atoms_Å": "V 0.000 0.000 0.000; F -0.547 1.483 1.083; F 0.432 -0.903 1.504; F 1.867 0.695 0.048; F 0.598 -1.432 -1.052; F -0.139 1.088 -1.489; O -1.737 -0.540 -0.141; H -1.953 -1.050 -0.964; O -2.371 1.319 3.095; H -1.685 1.294 2.393; H -3.104 1.821 2.675; O 3.821 -0.564 1.364; H 3.097 -0.101 0.881; H 4.637 -0.185 1.005; O -0.006 -1.464 -3.702; H 0.371 -0.617 -4.037; H 0.300 -1.502 -2.771; O -1.332 2.825 5.146; H -1.707 2.305 4.392; H -1.066 3.668 4.752; O -4.185 2.740 1.495; H -3.468 3.160 0.945; H -4.847 3.427 1.662; O 1.182 0.943 -4.447; H 1.730 0.882 -5.243; H 1.824 1.068 -3.704; O -2.542 -1.614 -2.565; H -3.125 -0.844 -2.738; H -1.730 -1.473 -3.105; O -4.335 0.330 0.111; H -3.385 0.062 0.152; H -4.380 1.184 0.594; O -4.210 0.649 -2.564; H -5.071 0.754 -2.995; H -4.391 0.572 -1.588; O -2.054 3.543 0.061; H -1.451 2.856 0.418; H -2.184 3.273 -0.880; O -2.182 2.546 -2.533; H -2.941 1.923 -2.606; H -1.426 1.977 -2.279; O 2.921 1.289 -2.335; H 2.513 1.059 -1.464; H 3.689 0.703 -2.414"}], "run_times": ["a search by a learned potential (OrbMol-v2, with a cheap continuum), with single points by B3LYP-D4 in C-PCM water in PySCF, 2 runs (3 to 11 atoms): 18 to 71 s each on 8 vCPUs (AMD EPYC, Intel Xeon).", "relaxation of the likeliest forms by B3LYP-D4 in C-PCM water, in PySCF, 3 runs (3 to 8 atoms): 17 to 110 s each on 4 vCPUs (AMD EPYC).", "a search by a learned potential (OrbMol-v2, with a cheap continuum), with single points and forces by B3LYP-D4 in C-PCM water in PySCF, 2 runs (11 atoms): 111 to 124 s each on 8 vCPUs (Intel Xeon).", "relaxation of the likeliest forms by B3LYP-D4 in C-PCM water, in PySCF, 4 runs (11 atoms): 65 to 447 s each on 8 vCPUs (AMD EPYC, Intel Xeon).", "a search by a learned potential (OrbMol-v2, with a cheap continuum and a closed-shell stand-in for the centre), with single points by B3LYP-D4 in C-PCM water in PySCF (11 atoms): 64 s on 8 vCPUs (AMD EPYC).", "a search by a learned potential (OrbMol-v2, with a cheap continuum and a closed-shell stand-in for the centre), with single points and forces by B3LYP-D4 in C-PCM water in PySCF, 2 runs (11 atoms): 156 to 162 s each on 8 vCPUs (AMD EPYC, Intel Xeon).", "vibrations by B3LYP-D4 in C-PCM water, in PySCF, 4 runs (2 to 8 atoms): 5 to 237 s each on 4 vCPUs (AMD EPYC, Intel Xeon).", "def2-TZVPD single points in PySCF, in four functionals in SMD water, and in ωB97M-V also in C-PCM and a vacuum, 6 runs (2 to 8 atoms): 5 to 303 s each on 4 vCPUs (AMD EPYC, Intel Xeon).", "a search for forms with more bound waters by a learned potential (OrbMol-v2, with a cheap continuum), with single points by B3LYP-D4 in C-PCM water in PySCF (11 atoms): 28 s on 8 vCPUs (AMD EPYC).", "a search of outer waters by a learned potential (OrbMol-v2, with a cheap continuum), 3 runs (44 atoms): 736 to 837 s each on 32 vCPUs (AMD EPYC).", "relaxation with outer waters by B3LYP-D4 in C-PCM water, in PySCF, 5 runs (44 atoms): 604 to 2,134 s each on 16 vCPUs (AMD EPYC, Intel Xeon).", "a search of outer waters by a learned potential (OrbMol-v2, with a cheap continuum), with a closed-shell stand-in for the centre, 2 runs (44 atoms): 999 to 1,033 s each on 32 vCPUs (AMD EPYC).", "vibrations with outer waters by B3LYP-D4 in C-PCM water, in PySCF, 2 runs (44 atoms): 1,877 to 2,354 s each on 32 vCPUs (Intel Xeon).", "def2-TZVPD single points in PySCF, in three functionals in SMD water (44 atoms): 1,304 s on 16 vCPUs (Intel Xeon).", "relaxation by B3LYP-D4 in C-PCM water, in PySCF (2 atoms): 17 s on 4 vCPUs (AMD EPYC)."]}